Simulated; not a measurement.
{"formula": "HfIn", "space_group": "P4/mmm", "property": "surface energy and work function", "of": {"face": "(1 0 1)", "termination": "HfIn, with HfIn at 2.54 Å beneath it as cut"}, "method": {"name": "r²SCAN on a slab", "program": "dft", "known_error": "In our r²SCAN tests, work functions were 0.2 eV too low on average and up to 0.7 (37 faces of 16 crystals), and five elements' mean surface energies within 21% of measurement; compounds' are untested."}, "notes": ["The surface stress is rough: in our test on one face of a metal, it went from 0.8 to 1.9 N/m with the mesh and the thickness.", "The cut breaks 23.8 Hf–In (3.12 Å), 6.0 Hf–Hf (3.10 Å) and 6.0 In–In (3.10 Å) bonds per nm², for the two new faces together.", "The slab is bare and stoichiometric. A learned potential (PET-OMat) chose its cut and starting positions, from which r²SCAN relaxed it. A reconstruction may have been missed, and no other thickness was tried.", "The values leave out spin–orbit coupling."], "caution": "The crystal's structure or ground state is in some doubt; see the notes after the results.", "structure": {"cell": {"a": 3.1, "c": 4.442}, "sites": [["Hf", "1a", 0, 0, 0], ["In", "1d", 0.5, 0.5, 0.5]], "relaxed_in": "r²SCAN", "starting_structure": "a calculated one, made by putting other elements into a structure from the Materials Project or the Crystallography Open Database and relaxing it with the learned potential PET-OMat", "slab": {"atoms": 12, "thickness_A": 15.3, "surface_cell": {"a": 3.1, "b": 5.42, "gamma": 90.0}}}, "values": {"surface_energy_J_per_m2": 1.33, "work_function_eV": 4.23, "tensile_surface_stress_averaged_over_directions_N_per_m": 1.9, "outer_atoms_move_out_from_slab_middle_A": {"Hf": -0.1, "In": 0.17}}, "ground_state": {"method": "r²SCAN", "program": "dft", "energy_above_hull_meV_per_atom": 0, "magnetic_order": "none"}, "notes_on_the_results": {"notes": ["The remaining notes are on the crystal's structure and ground state.", "Learned potentials relaxed some other structures of this formula and put them higher, and DFT didn't calculate them, so one may still be lower."]}, "run_times": {"this_property": ["The learned potential PET-OMat, first guess at the structure, which DFT may not use (2 atoms): 9 s on 4 vCPUs (AMD EPYC).", "The learned potential PET-OMat, screening and relaxations of candidate slabs, 3 runs (at most 112 atoms): from 16 s (1 face) to 63 s (12 faces) on 16 vCPUs (AMD EPYC), summing to 98 s.", "r²SCAN relaxation in a fixed cell, 2 runs (cell with vacuum, 4 steps): 15 s (12 atoms, 84 k-points) and 58 s (10 atoms, 108 k-points) on 16 vCPUs.", "r²SCAN relaxation in a fixed cell, 2 runs (cell with vacuum, 4 steps): 47 s (8 atoms, 144 k-points) and 82 s (20 atoms, 60 k-points) on 4 vCPUs (Intel Xeon).", "r²SCAN single point, 8 runs: from 15 s (2 atoms, 4,680 k-points) to 2.8 min (20 atoms, 126 k-points, cell with vacuum) on 4 vCPUs, summing to 7.5 min.", "Together these used 85 vCPU-minutes.", "These runs were for 4 cuts of its faces together."]}}